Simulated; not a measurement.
{"formula": "CaSe", "space_group": "Fm-3m", "property": "the optical frequencies, with the atoms that move in each", "method": {"name": "lattice dynamics at Γ, starting from the crystal as relaxed in revTPSS", "program": "VASP 6.6.1", "run_in": "revTPSS", "as_run": ["VASP calculated the vibrations at Γ from displacements in revTPSS, for the relaxed crystal."], "in_general": "The harmonic frequencies at the zone centre of the primitive cell are calculated in the ground state's own method and magnetic order, for a metal or an insulator. They leave out the longitudinal shift, anharmonicity and the rest of the zone, so they can't show that a crystal is stable. Against 15 or more crystals' measurements, r²SCAN's and HSE06's highest frequency was typically 2 or 3% off, more if soft. Our DFT code gives the force constants, or VASP the forces on displaced atoms, from which our own scripts take them. The scripts impose the crystal's symmetry and the acoustic sum rule, and find the modes."}, "notes": ["VASP calculated the vibrations at Γ from displacements in revTPSS, for the relaxed crystal."], "values": {"lowest_optical_vibration_at_Γ_in_cm⁻¹": 179, "highest_vibration_at_Γ_without_the_longitudinal_shift_in_cm⁻¹": 179}, "structure": {"cell": {"a": 5.932}, "sites": [["Ca", "4a", 0, 0, 0], ["Se", "4b", 0.5, 0.5, 0.5]], "relaxed_in": "revTPSS", "starting_structure": "a measured one from the Crystallography Open Database"}, "notes_on_the_results": {"notes": ["Optical vibrations at Γ in cm⁻¹: 179 (×3). Its kinetic energy is 66% Ca and 34% Se. In a polar crystal these are the transverse frequencies.", "Each element's frequency in cm⁻¹, if one of its atoms moved in every primitive cell, all in step, with the other atoms held, as a root mean square over sites and directions: Ca 146 and Se 104. The root mean square of all the frequencies at Γ, with the three acoustic ones as zero, is 127 cm⁻¹."]}, "run_times": {"this_calculation": ["VASP, revTPSS forces in one displaced cell for Γ phonons, 2 runs (2 atoms, 6×6×6 k-mesh): 16 to 18 s each on 16 vCPUs (AMD EPYC)."]}}